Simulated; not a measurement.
{"formula": "Lu13Ni6In", "space_group": "R-3m", "property": "electric field gradients and quadrupole couplings", "method": {"name": "r²SCAN", "program": "our DFT code", "known_error": "In our tests on 74 crystals, 83 quadrupole couplings of various elements lay typically 10% from the measured ones, and within 25% four times in five, though small ones can be far off."}, "notes": ["The gradients are for atoms at rest. Vzz is the tensor's principal value of largest size. A coupling is the size of eQVzz/h, for the isotope's tabulated quadrupole moment Q (Stone, IAEA, INDC(NDS)-0833, 2021). A site's number counts its element's sites in the structure's order.", "Spin–orbit coupling is left out, which can move the gradients at and beside Lu and In. In our tests it moved some heavy elements' by next to nothing, and Bi's in Bi₂Se₃ by over half.", "The gradient at Ni is less sure than the known error says. In our repeats of gradients over 0.3 × 10²¹ V/m² that passed our other checks, our DFT code's and VASP's sizes differed by over a quarter at 17 of 48 sites of Ni and 12 of 44 of Ir, against 4% of all others."], "values": {"sites": {"Lu1": {"Vzz_1e21_V_per_m2": -1.28, "asymmetry": 0.0, "isotope": "175Lu", "quadrupole_coupling_size_MHz": 108, "highest_NQR_line_MHz": 23.2}, "Lu2": {"Vzz_1e21_V_per_m2": -17.6, "asymmetry": 0.5, "isotope": "175Lu", "quadrupole_coupling_size_MHz": 1487, "highest_NQR_line_MHz": 310}, "Lu3": {"Vzz_1e21_V_per_m2": -3.69, "asymmetry": 0.23, "isotope": "175Lu", "quadrupole_coupling_size_MHz": 311, "highest_NQR_line_MHz": 66.3}, "Ni": {"Vzz_1e21_V_per_m2": 5.95, "asymmetry": 0.02, "isotope": "61Ni", "quadrupole_coupling_size_MHz": 23.3, "highest_NQR_line_MHz": 11.6}, "In": {"Vzz_1e21_V_per_m2": -1.24, "asymmetry": 0.0, "Vzz_axis": "along c", "isotope": "115In", "quadrupole_coupling_size_MHz": 23.1, "highest_NQR_line_MHz": 3.85}}}, "structure": {"cell": {"a": 9.172, "c": 18.114}, "sites": [["Lu", "3a", 0, 0, 0], ["Lu", "18h", 0.1254, 0.8746, 0.2041], ["Lu", "18h", 0.1275, 0.8725, 0.6402], ["Ni", "18h", 0.1325, 0.8675, 0.8971], ["In", "3b", 0, 0, 0.5]], "relaxed_in": "r²SCAN", "starting_structure": "a calculated one from the Open Quantum Materials Database"}, "ground_state": {"method": "r²SCAN", "program": "our DFT code", "energy_above_hull_meV_per_atom": 9, "magnetic_order": "none"}, "notes_on_the_results": {"notes": ["By Löwdin's projections, In's p orbital along the axis of Vzz holds 0.93 electrons, and the two across it 0.93 each on average. These counts move charge from anions to cations, so they compare only between sites with like neighbours, and to about 0.03 electron. In our tests an imbalance of under 0.2 electron followed the gradient poorly.", "At Lu1, Lu2, Lu3 and Ni, a coarser mesh of k-points may change the gradient by up to a quarter, or by 0.04 × 10²¹ V/m² where it is small."]}, "run_times": {"this_property": ["Our DFT code, r²SCAN single point with electric field gradients, 2 runs (20 atoms): 46 s (484 k-points) and 72 s (6×6×6 k-mesh) on 16 vCPUs.", "Our DFT code, r²SCAN single point (20 atoms, 6×6×6 k-mesh): 38 s on 16 vCPUs (AMD EPYC).", "Together these used 42 vCPU-minutes."]}}